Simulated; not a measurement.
{"formula": "Cu4BrCl5", "space_group": "Pmmn", "property": "refractive index and optical absorption", "method": {"name": "r²SCAN by independent particles, moved to HSE06's gap, without excitons, local fields, phonons or spin–orbit coupling", "program": "dft", "known_error": "We have no test on magnets, and in our tests on 54 other crystals with direct gaps over 1.2 eV, it missed the refractive index measured below the gap by 3% on average."}, "notes": ["The onsets share the error of HSE06's gap. In our tests on 44 magnetic insulators of 3d metals, HSE06 missed the measured gap, mostly an edge of absorption, by 0.7 eV on average, and was usually too wide.", "Coordinates of k are in the reciprocal axes of the conventional cell.", "The remaining notes are on the crystal's structure and ground state.", "r²SCAN binds monovalent Cu in halides too weakly against divalent Cu and the metal, by 0.3 to 0.5 eV for each Cu atom in our tests against measurement. So it makes the real CuCl, CuBr and CuI unstable, and halides with less Cu too stable.", "r²SCAN can choose the wrong magnetic order, or give one to a crystal that really has none."], "caution": "Some of these results are doubtful; see the notes after them.", "values": {"refractive_index_at_long_wavelengths": 4.43, "electronic_permittivity": 19.6, "refractive_index_at_589_nm": 1.13, "refractive_index_at_589_nm_by_polarisation": {"along a": 1.34, "along b": 1.12, "along c": 0.94}, "birefringence_at_long_wavelengths": 0.479, "birefringence_at_589_nm": 0.402, "abbe_number": null, "onset_of_direct_absorption_at_1_per_μm_eV": 0.39, "onset_above_band_gap_eV": 0.09, "onset_of_direct_absorption_at_10_per_μm_eV": 0.41, "direct_absorption_at_589_nm_per_μm": 7.5, "efficiency_of_an_ideal_solar_cell_0.5_μm_thick_by_direct_absorption_percent": 4.6}, "structure": {"origin_choice": 2, "cell": {"a": 7.004, "b": 10.353, "c": 5.876}, "sites": [["Cu", "4e", 0.25, 0.0106, 0.0102], ["Cu", "4f", 0.5207, 0.25, 0.5247], ["Br", "2a", 0.25, 0.25, 0.2748], ["Cl", "2b", 0.25, 0.75, 0.7385], ["Cl", "8g", 0.0015, 0.5791, 0.2247]], "relaxed_in": "r²SCAN", "starting_structure": "a calculated one from the Alexandria database"}, "ground_state": {"method": "r²SCAN", "program": "dft", "energy_above_hull_meV_per_atom": 16, "magnetic_order": "ferromagnetic"}, "notes_on_the_results": {"notes": ["Every transition is moved up by 0.21 eV, which makes the least direct gap 0.39 eV, as in HSE06. The band gap in HSE06 is 0.30 eV, and without phonons nothing is absorbed between the two.", "The transition across r²SCAN's least direct gap, at a point near k = (0.2, 0, 0), is forbidden or nearly so: its Kane energy 2|p|²/m is under 0.01 eV. No transition at that point up to 3.0 eV higher has a mean Kane energy of 1 eV. But absorption is strong just above that gap, so the transition across the least direct gap doesn't describe the edge.", "The polarisations' onsets lie close together: their spread, from where one reaches 1 per μm to where all do, is 0.01 eV.", "Up to 7 eV, the mean ε₂, smoothed by 0.1 eV, has peaks of 25 at 0.6 eV, 1.4 at 1.8 eV and 1.7 at 4.1 eV.", "Light of 589 nm lies above the direct gap, so the index there is the real part of a complex one, which we haven't tested and which can change fast with the wavelength. The mean index rises by 0.3741 from 656 to 486 nm, for an Abbe number of 0.4, which doesn't count, since the crystal absorbs at or near those wavelengths.", "Sunlight (AM1.5G) offers 69.0 mA/cm² above the band gap of 0.30 eV, of which a film 500 nm thick on a mirror, with no reflection at its front, absorbs 63.0 by direct transitions. With only the radiative loss of a perfect absorber with that gap, a film's efficiency would be 4.6%. That is as uncertain as the absorption near the edge.", "The shift exceeds the gap that it corrects, so the strength of the absorption near the edge is uncertain. Where that absorption is strong, the index is uncertain too, even at long wavelengths. In a magnet one shift for all transitions is crude, and those within an ion's own shell, which colour many such crystals, are missing.", "The remaining notes are on the crystal's structure and ground state.", "Without a U, the gap in r²SCAN of a compound with moments on an open d shell can be several times too narrow."]}, "run_times": {"this_property": ["HSE06 single point with band energies, 3 runs (20 atoms, 18 k-points, spin-polarised): from 1.7 min to 2.5 min (both of those: bands at 14 k-points) on 16 vCPUs (Intel Xeon), summing to 6.1 min.", "PBEsol+U single point, 2 runs (20 atoms, 8 k-points, spin-polarised): 18 to 30 s each on 4 vCPUs (Intel Xeon).", "PBEsol+U search for the lowest filling of the orbitals (20 atoms, 8 k-points, spin-polarised, light settings): 4.4 min on 4 vCPUs (Intel Xeon).", "r²SCAN single point with independent-particle optics (20 atoms, 240 k-points, 120-point k-mesh for the optics, 201 bands, k·p interpolation between the k-points, spin-polarised): 2.7 min on 16 vCPUs (Intel Xeon).", "r²SCAN single point with independent-particle optics (20 atoms, 240 k-points, 1 k-point for the optics, 25 empty bands, spin-polarised): 2.4 min on 16 vCPUs (Intel Xeon).", "Together these used 3.3 vCPU-hours."]}}